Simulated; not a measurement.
{"formula": "HfNb3Al2C2", "space_group": "P3m1", "property": "electric field gradients and quadrupole couplings", "method": {"name": "r²SCAN", "program": "dft", "known_error": "In our tests on 74 crystals, 83 quadrupole couplings of various elements lay typically 10% from the measured ones, and within 25% four times in five, though small ones can be far off."}, "notes": ["The gradients are for atoms at rest. Vzz is the tensor's principal value of largest size. A coupling is the size of eQVzz/h, for the isotope's tabulated quadrupole moment Q (Stone, IAEA, INDC(NDS)-0833, 2021). A site's number counts its element's sites in the structure's order.", "Spin–orbit coupling is left out, which can move the gradients at and beside Hf. In our tests it moved some heavy elements' by next to nothing, and Bi's in Bi₂Se₃ by over half."], "values": {"sites": {"Hf": {"Vzz_1e21_V_per_m2": 13.2, "asymmetry": 0.0, "isotope": "177Hf", "quadrupole_coupling_size_MHz": 1076, "highest_NQR_line_MHz": 231}, "Nb1": {"Vzz_1e21_V_per_m2": 2.47, "asymmetry": 0.0, "isotope": "93Nb", "quadrupole_coupling_size_MHz": 19.1, "highest_NQR_line_MHz": 3.18}, "Nb2": {"Vzz_1e21_V_per_m2": 4.0, "asymmetry": 0.0, "isotope": "93Nb", "quadrupole_coupling_size_MHz": 31.0, "highest_NQR_line_MHz": 5.16}, "Nb3": {"Vzz_1e21_V_per_m2": 3.17, "asymmetry": 0.0, "isotope": "93Nb", "quadrupole_coupling_size_MHz": 24.6, "highest_NQR_line_MHz": 4.09}, "Al1": {"Vzz_1e21_V_per_m2": -4.26, "asymmetry": 0.0, "Vzz_axis": "along c", "isotope": "27Al", "quadrupole_coupling_size_MHz": 15.1, "highest_NQR_line_MHz": 4.53}, "Al2": {"Vzz_1e21_V_per_m2": -4.31, "asymmetry": 0.0, "Vzz_axis": "along c", "isotope": "27Al", "quadrupole_coupling_size_MHz": 15.3, "highest_NQR_line_MHz": 4.58}, "C1": {"Vzz_1e21_V_per_m2": 0.09, "asymmetry": 0.0}, "C2": {"Vzz_1e21_V_per_m2": 0.15, "asymmetry": 0.0}}}, "structure": {"cell": {"a": 3.135, "c": 14.084}, "sites": [["Hf", "1a", 0, 0, 0], ["Nb", "1a", 0, 0, 0.3264], ["Nb", "1b", "1/3", "2/3", 0.502], ["Nb", "1b", "1/3", "2/3", 0.819], ["Al", "1a", 0, 0, 0.6601], ["Al", "1b", "1/3", "2/3", 0.1682], ["C", "1c", "2/3", "1/3", 0.414], ["C", "1c", "2/3", "1/3", 0.9072]], "relaxed_in": "r²SCAN", "starting_structure": "a calculated one, made by putting other elements into a structure from the Materials Project or the Crystallography Open Database and relaxing it with the learned potential PET-OMat"}, "ground_state": {"method": "r²SCAN", "program": "dft", "energy_above_hull_meV_per_atom": 45, "magnetic_order": "none"}, "notes_on_the_results": {"notes": ["By Löwdin's projections, Al1's p orbital along the axis of Vzz holds 0.95 electrons, and the two across it 0.65 each on average; Al2's p orbital along the axis of Vzz holds 0.98 electrons, and the two across it 0.66 each on average. These counts move charge from anions to cations, so they compare only between sites with like neighbours, and to about 0.03 electron. In our tests such counts followed large changes of a gradient, but not always those of about 10%.", "At Hf, Nb1, Nb2, Nb3, C1 and C2, a coarser mesh of k-points may change the gradient by up to a quarter, or by 0.04 × 10²¹ V/m² where it is small."]}, "run_times": {"this_property": ["r²SCAN single point with electric field gradients, 2 runs (8 atoms): 11 s (2,000 k-points) and 28 s (3,528 k-points) on 16 vCPUs (AMD EPYC).", "r²SCAN single point (8 atoms, 972 k-points): 22 s on 4 vCPUs (AMD EPYC).", "Together these used 12 vCPU-minutes."]}}